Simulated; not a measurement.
{"formula": "SrMgNiF6", "space_group": "P-31c", "property": "relaxed structure and formation energy", "method": {"name": "r²SCAN+U (U = 2.4 eV on Ni)", "program": "dft", "known_error": "On oxides and halides with a U in our tests, it missed measured formation enthalpies by 0.03 eV per atom and volumes by 1% on average. Its competing phases and elements may have used any of our builds. Put on one zero, their energies agreed within 0.13 meV per atom in nine of ten, but about one magnetic run in fifty ended in another state."}, "notes": ["A learned potential took the relaxation's first steps, and DFT finished it. No distortion of lower symmetry was looked for, except any that an order of spins or orbitals brings, so the crystal may be unstable against one.", "The hull is built from a list of measured and predicted phases of these elements, in the same method. Most of those were relaxed by a learned potential and then loosely by DFT, which in a few left the potential's cell as it was.", "The energies of the metals with a U, and of O₂, F₂ and Cl₂, each have a shift that is fitted to measured formation enthalpies.", "In our tests on fluorides of Cr and Co, the method favoured the metal's higher valence by about 0.2 eV per metal atom, which bears on the energy above the hull.", "The formation energy is relative to fcc Sr (ferromagnetic in r²SCAN, unlike the real metal; the moments lower that metal by about 8 meV per Sr atom), hcp Mg, Ni's fitted energy and F₂'s fitted energy.", "Our list of phases has no other structure of this formula, so none was compared.", "In our tests on five chlorides and bromides, the gap in r²SCAN with a U was up to 1.5 eV too narrow. We have tested no fluoride, whose gap may be several eV too narrow.", "r²SCAN+U can choose the wrong magnetic order, or give one to a crystal that really has none."], "caution": "Some of these results are doubtful; see the notes after them.", "values": {"formation_energy_eV_per_atom": -3.453, "energy_above_hull_meV_per_atom": 18, "band_gap_eV": 5.54, "gap_is_direct": true, "least_direct_gap_eV": 5.54, "density_g_per_cm3": 3.82, "volume_Å3_per_atom": 13.76, "magnetic_order": "ferromagnetic", "kind_of_order_is_decided_in_this_method": false, "net_moment_μB_per_formula_unit": 2.0, "dimensions_of_bonding": 3, "is_polar": false, "nearest_neighbours_Å": {"Mg–F": 1.98, "Ni–F": 2.01, "Sr–F": 2.44}, "neighbours": {"Sr": "6 F at 2.44 Å [SrF₆ octahedron, angles 86 to 94°]", "Mg": "6 F at 1.98 Å [MgF₆ octahedron, angles 82 to 94°]", "Ni": "6 F at 2.01 Å [NiF₆ octahedron, angles 81 to 94°]", "F": "1 Mg at 1.98 Å, 1 Ni at 2.01 Å and 1 Sr at 2.44 Å"}, "shortest_distances_of_other_pairs_Å": {"Mg–Ni": 3.02, "Sr–Mg": 3.99, "Sr–Ni": 3.99}, "lowest_mixture_of_other_formulas": [{"formula": "MgF2", "space_group": "P4_2/mnm", "share_of_atoms": 0.333, "formation_energy_eV_per_atom": -3.849, "structure_is_from": "the Materials Project"}, {"formula": "NiF2", "space_group": "P4_2/mnm", "share_of_atoms": 0.333, "formation_energy_eV_per_atom": -2.309, "structure_is_from": "the Materials Project"}, {"formula": "SrF2", "space_group": "Fm-3m", "share_of_atoms": 0.333, "formation_energy_eV_per_atom": -4.254, "structure_is_from": "the Materials Project"}], "energy_above_that_mixture_meV_per_atom": 18}, "structure": {"cell": {"a": 5.235, "c": 10.438}, "sites": [["Sr", "2b", 0, 0, 0], ["Mg", "2c", "1/3", "2/3", 0.25], ["Ni", "2d", "2/3", "1/3", 0.25], ["F", "12i", 0.0034, 0.3673, 0.1447]], "relaxed_in": "r²SCAN+U (U = 2.4 eV on Ni)", "before_relaxation": {"source": "a calculated one from the Alexandria database", "space_group": "P-31c", "cell": {"a": 5.307, "c": 10.477}, "sites": [["Sr", "2b", 0, 0, 0], ["Mg", "2c", "1/3", "2/3", 0.25], ["Ni", "2d", "2/3", "1/3", 0.25], ["F", "12i", 0.0029, 0.3671, 0.1441]]}}, "notes_on_the_results": {"notes": ["The lowest orders that were compared lie within 1 meV per magnetic atom of each other, so in this method the crystal would order only below about 10 K, if at all, unless other pairs of spins couple more strongly.", "Through its 6 F, Sr shares corners with 6 Mg and 6 Ni. Through its 6 F, Mg shares edges with 3 Ni, and corners with 6 Sr. Through its 6 F, Ni shares edges with 3 Mg, and corners with 6 Sr.", "The magnetic order is undecided, since the lowest states are too close to rank with confidence.", "Occupations of the d shells' natural orbitals, out of 1 for each spin, with U = 2.4 eV on Ni: Ni, majority 1.00 × 5 and minority 1.00 × 3, 0.10 × 2.", "The band gap is direct, at M. Both edges of the gap belong to the minority spin."]}, "run_times": {"relaxation_and_ground_state": ["The learned potential PET-OMat, first guess at the structure, which DFT may not use (18 atoms): 7 s on 4 vCPUs (AMD EPYC).", "r²SCAN+U single point, 5 runs (18 atoms, spin-polarised): from 12 s (48 k-points, light settings) to 15 s (100 k-points, light settings) on 4 vCPUs (AMD EPYC), summing to 70 s.", "r²SCAN+U single point, 6 runs (spin-polarised): from 10 s (36 atoms, 24 k-points, light settings) to 17 s (36 atoms, 48 k-points, light settings) on 16 vCPUs (AMD EPYC), summing to 75 s.", "r²SCAN+U relaxation (18 atoms, 48 k-points, spin-polarised, 5 steps): 8 s on 16 vCPUs (AMD EPYC).", "r²SCAN+U single point (18 atoms, 48 k-points, light settings): 12 s on 4 vCPUs (AMD EPYC).", "r²SCAN+U single point with band energies, 2 runs (18 atoms, 196 k-points, spin-polarised): 11 s (bands at 18 k-points) and 14 s (bands at 37 k-points) on 16 vCPUs (AMD EPYC).", "Together these used 35 vCPU-minutes."]}}